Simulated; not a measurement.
{"formula": "NbVB4", "space_group": "P6/mmm", "property": "orbital make-up of the electronic states", "method": {"name": "r²SCAN, with Löwdin's projections of the states", "program": "our DFT code", "known_error": "In our tests on 61 crystals, our DFT code and VASP agreed within 0.05 eV on a centre and 1 point on a share nine times in ten, but another choice of orbitals often changes a share by 10 to 60% of itself, and typically moves a centre by 0.1 eV, or by 0.3 for an early metal's d and 0.7 for a metal's p."}, "notes": ["Our DFT code projects the states on free atoms' orbitals, made orthogonal by Löwdin's method, and our own script averages over energy, so counts and shares are approximate.", "A shell's centre is the mean energy of the middle 80% of its filled states, over all its element's atoms, and its marks are the means around their 10% and 90% points. Its count includes its share of the bonds, so a formally empty shell has one too.", "Energies are from the Fermi level, and states are counted down to −17 eV. A shell may have gaps between its marks, so its centre is a mean and needn't be a level. Weight in a distant band can pull a mark far out, and the centre too.", "Densities of states are of both spins, and are converged to about 5%, except beside narrow peaks and in dips. Those at the Fermi level are averaged over about 0.1 eV, so beside a steep edge they take in its tail.", "The rest of the states lies in shells that aren't named, such as most elements' outer s, or in no orbital, as between the atoms. Most metals' empty p shells aren't projected on, so their neighbours' counts and shares take in part of that weight."], "structure": {"cell": {"a": 3.05, "c": 6.332}, "sites": [["Nb", "1a", 0, 0, 0], ["V", "1b", 0, 0, 0.5], ["B", "4h", "1/3", "2/3", 0.2649]], "relaxed_in": "r²SCAN", "starting_structure": "a calculated one from the Materials Project"}, "values": {"filled_shells": {"Nb 4d": {"electrons_per_atom": 4.1, "centre_eV": -4.57, "lower_mark_eV": -10.1, "upper_mark_eV": -0.9}, "V 3d": {"electrons_per_atom": 3.9, "centre_eV": -3.37, "lower_mark_eV": -8.0, "upper_mark_eV": -0.4}, "B 2p": {"electrons_per_atom": 2.5, "centre_eV": -6.25, "lower_mark_eV": -11.0, "upper_mark_eV": -3.3}}, "states_at_the_fermi_level_per_eV_per_atom": 0.37, "mean_states_per_eV_per_atom_in_ranges_from_the_fermi_level": {"−1.5 to 0 eV": 0.23, "−0.3 to 0 eV": 0.33, "0 to 0.3 eV": 0.42, "0 to 1.5 eV": 0.6}, "shares_at_the_fermi_level_percent": {"V 3d": 56, "Nb 4d": 26, "B 2p": 16, "the rest": 2}, "states_at_the_fermi_level_per_eV_per_atom_of_its_element": {"Nb 4d": 0.57, "V 3d": 1.24, "B 2p": 0.086}}, "ground_state": {"method": "r²SCAN", "program": "our DFT code", "energy_above_hull_meV_per_atom": 15, "magnetic_order": "none"}, "notes_on_the_results": {"notes": ["Within 1.5 eV of the Fermi level the density of states, per eV and atom and averaged over about 0.1 eV, is highest (1.00) at +1.15 eV. It stays above half of that from +0.68 to +1.33 eV. Within 1.5 eV of the Fermi level it is lowest (0.081) at the lower end of that range."]}, "run_times": {"this_property": ["Our DFT code, r²SCAN single point with density of states (6 atoms, 1,014 k-points, 6,875-point k-mesh for the density of states): 6 s on 4 vCPUs (AMD EPYC)."]}}